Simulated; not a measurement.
{"formula": "Pd2BiAs", "space_group": "R-3m", "property": "band gap", "method": {"name": "HSE06, without phonons or spin–orbit coupling, but for the values that name the coupling", "program": "dft", "known_error": "In our tests HSE06 closed several narrow gaps, of up to 0.3 eV, and an optical one of 0.75 eV. A zero can also be false where the real crystal has a lower symmetry."}, "values": {"band_gap_eV": 0.0, "band_gap_with_spin_orbit_eV": 0.0}, "structure": {"cell": {"a": 4.18, "c": 15.753}, "sites": [["Pd", "6c", 0, 0, 0.2174], ["Bi", "3a", 0, 0, 0], ["As", "3b", 0, 0, 0.5]], "relaxed_in": "r²SCAN", "starting_structure": "a calculated one from the Alexandria database"}, "ground_state": {"method": "r²SCAN", "program": "dft", "energy_above_hull_meV_per_atom": 124, "band_gap_eV": 0.0, "band_gap_with_spin_orbit_eV": 0.0, "magnetic_order": "none"}, "notes_on_the_results": {"notes": ["When HSE06 is made self-consistent with spin–orbit coupling, there is still no gap.", "The remaining notes are on the crystal's structure and ground state.", "Another structure of this formula, one from Alexandria in space group P2_1/c, lies 98 meV per atom below the crystal."]}, "run_times": {"this_property": ["HSE06 single point with band energies (4 atoms, 196 k-points, bands at 8 k-points): 16 s on 16 vCPUs (Intel Xeon).", "r²SCAN+SOC single point with band energies (4 atoms, 320 k-points, with a search for the band edges over many further k-points): 6 s on 16 vCPUs (Intel Xeon).", "HSE06+SOC single point with band energies (4 atoms, 196 k-points, bands at 4 k-points): 2.2 min on 16 vCPUs (Intel Xeon).", "Together these used 41 vCPU-minutes."]}}